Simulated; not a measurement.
{"material": "amorphous Si₅₇H₄₃ at 1.769 g/cm³", "nominal_atomic_percent": {"H": 43.0, "Si": 57.0}, "how_its_cells_were_made": "Learned potentials (NEPs) cooled 6 melts of about 144 atoms (starting temperature 2100 to 2400 K) at 4.7 to 320 K/ps, at the stated density. Of several coolings of each, the amorphous one of lowest energy was annealed by the learned potential PET-MAD. The amorphous ones were 6 from NEP89. VASP, in r²SCAN+rVV10 without spin, then relaxed each glass's atoms at 0 K. Springs hindered gas molecules from forming while it was hot. The density is an input. So fast a quench leaves far more dangling bonds than a real film has, and the composition may really crystallise or unmix.", "cell": "Number 5 of 6. One cell's values scatter about the glass's.", "atoms_in_the_cell": {"H": 62, "Si": 83}, "structure": {"method": "A learned potential's quench, last relaxed in r²SCAN+rVV10 by our DFT code.", "cubic_cell_side_angstrom": 13.097, "positions_angstrom": {"H": [[5.12, 11.24, 7.18], [6.0, 9.21, 6.22], [12.78, 0.99, 1.74], [4.42, 0.01, 5.41], [4.89, 8.99, 8.35], [10.08, 3.52, 13.04], [6.9, 0.94, 3.67], [11.59, 1.99, 12.17], [3.26, 8.52, 7.42], [7.91, 8.59, 13.09], [9.47, 9.32, 4.28], [5.74, 8.93, 1.37], [9.28, 11.0, 10.18], [2.13, 12.77, 4.62], [6.55, 6.6, 6.5], [9.36, 9.02, 10.38], [8.21, 10.48, 6.5], [12.37, 12.07, 1.15], [2.55, 9.88, 12.47], [5.17, 4.03, 5.14], [8.88, 3.52, 10.97], [8.68, 9.1, 2.22], [12.09, 2.11, 3.36], [3.84, 4.57, 12.71], [9.71, 12.94, 1.1], [12.24, 8.02, 9.79], [7.02, 1.86, 12.08], [11.27, 10.61, 9.08], [10.11, 11.38, 2.9], [7.15, 4.79, 4.76], [1.31, 6.04, 11.53], [2.48, 11.61, 2.14], [6.69, 12.67, 12.78], [11.32, 12.48, 11.71], [10.37, 10.45, 12.16], [1.88, 0.21, 1.49], [3.94, 1.24, 1.83], [9.02, 0.99, 11.47], [5.9, 6.68, 2.23], [4.77, 12.05, 2.69], [8.75, 2.76, 1.51], [5.35, 7.48, 4.35], [4.17, 6.93, 12.5], [4.73, 5.89, 11.43], [4.33, 8.66, 10.65], [4.09, 3.76, 7.34], [4.7, 2.72, 10.9], [7.13, 1.26, 1.32], [10.53, 6.53, 2.88], [11.7, 9.43, 3.26], [4.59, 4.18, 1.95], [6.39, 3.59, 0.52], [6.17, 11.27, 5.0], [8.57, 3.7, 6.39], [3.15, 6.69, 10.41], [6.75, 10.81, 11.72], [5.49, 0.75, 10.6], [8.33, 8.13, 6.02], [4.89, 10.45, 12.81], [2.6, 10.24, 7.93], [11.68, 12.62, 4.35], [7.93, 11.51, 1.88]], "Si": [[1.81, 11.44, 8.32], [11.79, 4.86, 10.32], [0.64, 10.95, 10.31], [1.03, 0.78, 11.15], [12.62, 4.22, 1.05], [9.15, 4.32, 12.19], [1.05, 10.01, 5.1], [11.27, 8.53, 6.83], [10.62, 6.96, 8.34], [8.16, 4.94, 3.68], [8.32, 11.83, 9.4], [6.6, 5.81, 7.76], [2.8, 5.98, 9.16], [4.17, 1.35, 0.36], [1.06, 7.31, 12.29], [10.29, 6.25, 11.52], [9.17, 7.59, 10.0], [3.74, 10.98, 2.57], [1.32, 0.94, 4.51], [2.75, 6.18, 5.54], [9.0, 0.9, 9.98], [12.4, 0.21, 5.47], [11.49, 9.56, 12.59], [8.59, 8.02, 1.2], [1.52, 3.09, 11.1], [8.99, 11.56, 7.16], [8.69, 0.57, 6.13], [11.76, 3.47, 6.75], [12.2, 12.74, 10.53], [7.37, 2.32, 9.04], [6.31, 11.0, 10.3], [8.39, 0.86, 3.82], [6.45, 0.99, 0.04], [11.83, 4.78, 4.81], [0.53, 6.25, 4.74], [9.11, 12.3, 2.3], [11.45, 3.4, 2.96], [3.32, 4.55, 2.65], [7.28, 6.22, 1.91], [11.17, 10.7, 7.6], [12.68, 6.55, 0.91], [3.2, 7.73, 0.19], [8.29, 4.13, 7.8], [0.71, 7.35, 2.73], [3.39, 0.11, 8.48], [11.19, 1.31, 9.2], [9.6, 8.21, 5.26], [1.67, 1.56, 9.11], [0.95, 4.58, 9.36], [3.7, 4.2, 4.9], [3.88, 7.71, 4.19], [3.38, 9.95, 4.64], [3.0, 12.95, 12.09], [6.66, 1.41, 7.09], [2.27, 7.42, 7.44], [13.01, 10.75, 0.89], [1.64, 3.4, 1.54], [4.5, 9.57, 0.85], [7.13, 4.81, 0.1], [2.55, 2.45, 5.87], [0.88, 3.07, 7.51], [3.05, 3.31, 12.81], [4.62, 4.69, 8.37], [5.47, 8.92, 9.71], [1.08, 1.24, 2.19], [1.69, 11.08, 12.44], [6.14, 5.47, 11.22], [5.66, 3.51, 10.08], [9.13, 2.93, 2.94], [4.62, 12.65, 10.37], [0.35, 8.04, 6.21], [4.38, 0.99, 6.54], [10.58, 4.68, 8.35], [10.04, 6.17, 4.25], [0.1, 11.51, 6.68], [10.69, 7.55, 0.31], [5.3, 10.48, 5.91], [12.93, 8.82, 10.88], [6.93, 7.07, 9.7], [2.94, 6.83, 2.28], [0.07, 9.6, 2.98], [12.37, 3.24, 11.98], [10.85, 1.33, 6.85]]}}, "density": {"method": "It's an input.", "g_per_cm3": 1.77}, "pressure": {"method": "The static pressure at that density, in r²SCAN+rVV10 by our DFT code.", "known_error": "It was within 1.5 GPa of VASP's in 19 films. It depends on the quench, and isn't a prediction of a deposited film's stress.", "gpa": 1.4}, "thermal_conductivity": {"method": "Calculated by the harmonic theory of Allen and Feldman, in r²SCAN+rVV10 without spin, by our plane-wave PAW DFT code. That relaxed the cell's atoms again at its volume, to 0.003 eV/Å, and found its force constants by perturbation theory, at 500 eV and the k-point (¼, ¼, ¼). They were interpolated to 4×4×4 wavevectors. The long-ranged forces of the Born charges are left out in this cell, where the filled and empty levels at that k-point, which may be a defect's, lie within 0.5 eV, and the levels there are smeared by 0.05 eV. A mode's diffusivity sums its couplings to the others by the heat flux, and we gave that sum's delta function a Gaussian's standard deviation of 1.1 meV, which is four spacings of the lower half of the modes. The modes have Bose–Einstein statistics, and the structure is frozen at every temperature. Anharmonicity, the long free paths of sound waves, any electrons' heat and a film's interfaces are left out.", "known_error": "It failed its check, and can read far too low. For 17 films of silicon nitride, silicon and carbon at room temperature, it gave a median 0.7 of the measured value, and 0.4 to 1.0 for eight in ten. It told them apart no better than one constant does. Hydrogenated silicon came out at a third of the measured value, and a bulk diamond-like carbon at under a tenth. Three carbon films read 0.8 to 1.5 at room temperature, and 0.4 to 0.9 at 100 K.", "at_300_k_w_per_m_k": 0.416, "along_x_y_and_z_at_300_k_w_per_m_k": [0.402, 0.419, 0.426], "by_temperature_w_per_m_k": {"100 K": 0.259, "150 K": 0.324, "200 K": 0.367, "250 K": 0.396, "300 K": 0.416, "400 K": 0.44, "500 K": 0.453, "600 K": 0.461}}, "run_times": ["r²SCAN+rVV10 relaxation, perturbation theory and Allen–Feldman sums in our DFT code (145 atoms): 2,020 s on 16 vCPUs (AMD EPYC)."]}